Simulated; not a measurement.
{"formula": "AuZrF6", "space_group": "P-1", "property": "relaxed structure and formation energy", "method": {"name": "r²SCAN+rVV10", "program": "dft", "known_error": "On layered crystals in our tests, it missed measured formation enthalpies by 0.08 eV per atom and volumes by 1.9% on average; but in 131 F-rich crystals, r²SCAN+rVV10, mostly without a U, made every volume smaller than the measured one, by 6% on average. Its competing phases and elements may have used any of our builds. Put on one zero, their energies agreed within 0.13 meV per atom in nine of ten, but about one magnetic run in fifty ended in another state."}, "notes": ["A learned potential took the relaxation's first steps, and DFT finished it. No distortion of lower symmetry was looked for, except any that an order of spins or orbitals brings, so the crystal may be unstable against one.", "The values with spin–orbit coupling rest on a further run, with no atom moved and the spins started along c. All the others leave it out.", "The hull is built from a list of measured and predicted phases of these elements, in the same method. Most of those were relaxed by a learned potential and then loosely by DFT, which in a few left the potential's cell as it was.", "In our tests the cohesive energies of 22 transition metals missed by 0.4 eV per atom on average, and a compound carries its elements' errors in proportion.", "A label such as F1 counts that element's sites, in the structure's order.", "The formation energy is relative to fcc Au, ω-Zr (lower in r²SCAN+rVV10 than its usual form) and F₂ molecules.", "Its gap is called direct or indirect in the zone of the magnetic cell, which is twice as large as the crystal's primitive cell and folds its bands.", "Without a U, the gap in r²SCAN+rVV10 of a compound with moments on an open d shell can be several times too narrow.", "With spin–orbit coupling a gap in r²SCAN+rVV10 is usually too narrow, so it needn't be nearer the real one than the gap without.", "r²SCAN+rVV10 can choose the wrong magnetic order, or give one to a crystal that really has none."], "caution": "Some of these results are doubtful; see the notes after them.", "structure": {"cell": {"a": 4.904, "b": 5.193, "c": 5.762, "alpha": 86.44, "beta": 69.09, "gamma": 60.68}, "sites": [["Au", "1a", 0, 0, 0], ["Zr", "1g", 0, 0.5, 0.5], ["F", "2i", 0.1185, 0.1524, 0.2634], ["F", "2i", 0.2139, 0.2046, 0.7209], ["F", "2i", 0.4286, 0.4757, 0.2849]], "relaxed_in": "r²SCAN+rVV10", "before_relaxation": {"source": "a calculated one from the Alexandria database", "space_group": "P-1", "cell": {"a": 5.35, "b": 5.432, "c": 5.898, "alpha": 88.33, "beta": 65.86, "gamma": 62.81}, "sites": [["Au", "1a", 0, 0, 0], ["Zr", "1g", 0, 0.5, 0.5], ["F", "2i", 0.1102, 0.159, 0.2562], ["F", "2i", 0.1616, 0.2279, 0.7243], ["F", "2i", 0.428, 0.4467, 0.2883]]}}, "values": {"formation_energy_eV_per_atom": -2.803, "energy_above_hull_meV_per_atom": 143, "cohesive_energy_eV_per_atom": 4.69, "band_gap_eV": 1.59, "gap_is_direct": false, "least_direct_gap_eV": 1.64, "density_g_per_cm3": 5.64, "volume_Å3_per_atom": 14.79, "magnetic_order": "antiferromagnetic", "kind_of_order_is_decided_in_this_method": true, "net_moment_μB_per_formula_unit": 0.0, "formation_energy_with_spin_orbit_eV_per_atom": -2.803, "band_gap_with_spin_orbit_eV": 1.45, "dimensions_of_bonding": 2, "is_polar": false, "nearest_neighbours_Å": {"Zr–F": 1.97, "Au–F": 2.12}, "neighbours": {"Au": "6 F (4 at 2.12 and 2 at 2.66 Å) [AuF₄ square]", "Zr": "6 F (2 at 1.97, 2 at 2.04 and 2 at 2.05 Å) [ZrF₆ octahedron, angles 87 to 93°]", "F1": "1 Zr at 2.04 Å and 1 Au at 2.12 Å (Zr–F–Au 148°)", "F2": "1 Zr at 2.05 Å and 1 Au at 2.12 Å (Zr–F–Au 129°)", "F3": "1 Zr at 1.97 Å and 1 Au at 2.66 Å (Zr–F–Au 128°)"}, "shortest_distances_of_other_pairs_Å": {"Au–Zr": 3.76}, "lowest_mixture_of_other_formulas": [{"formula": "ZrF4", "space_group": "P2_1/c", "share_of_atoms": 0.625, "formation_energy_eV_per_atom": -4.088, "structure_is_from": "the Materials Project"}, {"formula": "Au3F8", "space_group": "P2_1/c", "share_of_atoms": 0.344, "formation_energy_eV_per_atom": -1.137, "structure_is_from": "the Materials Project"}, {"formula": "Au", "share_of_atoms": 0.031}], "energy_above_that_mixture_meV_per_atom": 143}, "notes_on_the_results": {"notes": ["Through its 6 F, Au shares corners with 6 Zr. Through its 6 F, Zr shares corners with 6 Au.", "The strongest bonds, judged by their lengths, form layers, and the shortest contact between those is Au–F at 2.66 Å.", "Learned potentials relaxed some other structures of this formula and put them higher, and DFT didn't calculate them, so one may still be lower."]}, "run_times": {"relaxation_and_ground_state": ["The learned potential PET-MAD, first guess at the structure, which DFT may not use (8 atoms): 17 s on 4 vCPUs (AMD EPYC).", "r²SCAN+rVV10 single point, 6 runs (8 atoms, 80 k-points): from 7 s (light settings) to 13 s (spin-polarised) on 4 vCPUs (AMD EPYC), summing to 62 s.", "r²SCAN+rVV10 single point, 14 runs (spin-polarised, light settings): from 6 s (16 atoms, 40 k-points) to 12 s (16 atoms, 105 k-points) on 16 vCPUs (AMD EPYC), summing to 1.9 min.", "r²SCAN+rVV10 relaxation, 4 runs (spin-polarised): from 11 s (8 atoms, 336 k-points, 2 steps) to 22 s (16 atoms, 160 k-points, 3 steps) on 16 vCPUs (AMD EPYC), summing to 66 s.", "r²SCAN+rVV10 single point with band energies, 3 runs (16 atoms, spin-polarised): from 10 s (24 k-points, bands at 16 k-points) to 30 s (160 k-points, bands at 172 k-points) on 16 vCPUs (AMD EPYC), summing to 67 s.", "r²SCAN+rVV10+SOC single point with band energies, 2 runs (16 atoms, 24 k-points): 17 s (bands at 16 k-points) and 28 s (with a search for the band edges over many further k-points) on 16 vCPUs (AMD EPYC).", "Together these used 84 vCPU-minutes."]}}